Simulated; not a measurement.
{"formula": "Sr3CaFe4O12", "space_group": "Amm2", "property": "relaxed structure and formation energy", "method": {"name": "r²SCAN", "program": "dft", "known_error": "On oxides and halides in our tests, it missed measured formation enthalpies by 0.07 eV per atom and volumes by 1% on average. Its competing phases and elements may have used any of our builds. Put on one zero, their energies agreed within 0.13 meV per atom in nine of ten, but about one magnetic run in fifty ended in another state."}, "notes": ["The hull is built from a list of measured and predicted phases of these elements, in the same method. Most of those were relaxed by a learned potential and then loosely by DFT, which in a few left the potential's cell as it was.", "In our tests the cohesive energies of 22 transition metals missed by 0.4 eV per atom on average, and a compound carries its elements' errors in proportion.", "The states at the Fermi level are averaged over about 0.1 eV.", "A label such as Sr1 counts that element's sites, in the structure's order.", "The relaxed crystal is itself among the listed phases, one from the Materials Project.", "Without a U, r²SCAN can turn an insulating oxide or halide with moments into a metal.", "r²SCAN can give a metal moments that are too large, or that the real one lacks, and can choose the wrong order."], "structure": {"cell": {"a": 7.609, "b": 7.61, "c": 7.623}, "sites": [["Sr", "2a", 0, 0, 0], ["Sr", "2a", 0, 0, 0.4993], ["Sr", "2b", 0.5, 0, 0.5003], ["Ca", "2b", 0.5, 0, 0.0025], ["Fe", "8f", 0.2518, 0.2499, 0.2501], ["O", "4c", 0.2415, 0, 0.2487], ["O", "4c", 0.2655, 0, 0.7544], ["O", "4d", 0, 0.2395, 0.7496], ["O", "4e", 0.5, 0.2362, 0.2467], ["O", "8f", 0.2533, 0.2491, 0.9999]], "relaxed_in": "r²SCAN", "before_relaxation": {"source": "a calculated one from the Materials Project", "space_group": "Pm", "cell": {"a": 5.482, "b": 7.79, "c": 5.505, "beta": 90.23}, "sites": [["Sr", "1a", 0, 0, 0], ["Sr", "1a", 0.4955, 0, 0.4954], ["Sr", "1b", 0.523, 0.5, 0.4992], ["Ca", "1b", 0.0379, 0.5, 0.9968], ["Fe", "2c", 0.0097, 0.2519, 0.4985], ["Fe", "2c", 0.5126, 0.2516, 0.9986], ["O", "1a", 0.007, 0, 0.5356], ["O", "1a", 0.5166, 0, 0.9613], ["O", "1b", 0.0117, 0.5, 0.4416], ["O", "1b", 0.4938, 0.5, 0.0346], ["O", "2c", 0.2395, 0.2322, 0.2289], ["O", "2c", 0.277, 0.2706, 0.7307], ["O", "2c", 0.739, 0.2323, 0.2717], ["O", "2c", 0.7886, 0.2807, 0.7751]]}}, "values": {"formation_energy_eV_per_atom": -2.27, "energy_above_hull_meV_per_atom": 10, "cohesive_energy_eV_per_atom": 5.28, "band_gap_eV": 0.0, "states_at_fermi_level_per_eV_per_atom": 0.18, "unenhanced_sommerfeld_coefficient_mJ_per_K2_per_mol_of_atoms": 0.43, "density_g_per_cm3": 5.4, "volume_Å3_per_atom": 11.03, "magnetic_order": "ferromagnetic", "kind_of_order_is_decided_in_this_method": true, "net_moment_μB_per_formula_unit": 15.37, "dimensions_of_bonding": 3, "is_polar": true, "nearest_neighbours_Å": {"Fe–O": 1.89, "Ca–O": 2.59, "Sr–O": 2.63}, "neighbours": {"Sr1, Sr2 and Sr3": "12 O at 2.63 to 2.80 Å [SrO₁₂ cuboctahedron]", "Ca": "12 O at 2.59 to 2.80 Å [CaO₁₂ cuboctahedron]", "Fe": "6 O at 1.89 to 1.92 Å [FeO₆ octahedron]", "O1, O2 and O5": "2 Fe at 1.90 to 1.91 Å (173 to 179° apart), 3 Sr at 2.63 to 2.80 Å and 1 Ca at 2.60 to 2.72 Å", "O3": "2 Fe at 1.92 Å (175° apart) and 4 Sr (2 at 2.64 and 2 at 2.75 Å)", "O4": "2 Fe at 1.89 Å (174° apart), 2 Ca at 2.59 and 2.80 Å and 2 Sr at 2.64 and 2.75 Å"}, "shortest_distances_of_other_pairs_Å": {"Ca–Fe": 3.28, "Sr–Fe": 3.29, "Fe–Fe": 3.78, "Sr–Ca": 3.79, "Sr–Sr": 3.8}, "lowest_mixture_of_other_formulas": [{"formula": "SrFeO3", "space_group": "Pm-3m", "share_of_atoms": 0.75, "formation_energy_eV_per_atom": -2.282, "structure_is_from": "the Materials Project"}, {"formula": "CaFeO3", "space_group": "Pnma", "share_of_atoms": 0.25, "formation_energy_eV_per_atom": -2.275, "structure_is_from": "the Materials Project"}], "energy_above_that_mixture_meV_per_atom": 10}, "notes_on_the_results": {"notes": ["DFT reaches this structure both by itself and after a learned potential has taken the relaxation's first steps. No distortion of lower symmetry was looked for, except any that an order of spins or orbitals brings, so the crystal may be unstable against one.", "The crystal's relaxation began in space group Pm with 20 atoms in the primitive cell, and ended within 0.03 Å of the higher symmetry of space group Amm2.", "Through its 12 O, Sr1 shares faces with 4 Sr, 2 Ca and 8 Fe, and corners with 12 Sr. Through its 12 O, Sr2 shares faces with 6 Sr and 8 Fe, and corners with 4 Sr and 8 Ca. Through its 12 O, Sr3 shares faces with 2 Sr, 4 Ca and 8 Fe, and corners with 12 Sr. Through its 12 O, Ca shares faces with 6 Sr and 8 Fe, and corners with 8 Sr and 4 Ca. Through its 6 O, Fe shares faces with 6 Sr and 2 Ca, and corners with 6 Fe (Fe–O–Fe 173 to 179°).", "The formation energy is relative to fcc Sr (ferromagnetic in r²SCAN, unlike the real metal; the moments lower that metal by about 8 meV per Sr atom), fcc Ca, ferromagnetic bcc Fe and O₂ molecules.", "Another structure of this formula, one from the Materials Project in space group P4/mmm, is level with the crystal, and has nearly the same volume."]}, "run_times": {"relaxation_and_ground_state": ["The learned potential PET-OMat, first guess at the structure, which DFT may not use (20 atoms): 12 s on 4 vCPUs (AMD EPYC).", "r²SCAN single point, 3 runs (20 atoms): from 46 s to 52 s (both of those: 36 k-points, spin-polarised) on 4 vCPUs (Intel Xeon), summing to 2.4 min.", "r²SCAN single point, 21 runs (spin-polarised, light settings): from 15 s (20 atoms, 108 k-points) to 62 s (40 atoms, 72 k-points) on 16 vCPUs, summing to 11 min.", "r²SCAN relaxation, 8 runs (spin-polarised): from 43 s (20 atoms, 72 k-points, 5 steps) to 4.4 min (40 atoms, 196 k-points, 4 steps) on 16 vCPUs, summing to 20 min.", "r²SCAN single point with band energies, 2 runs (20 atoms, 392 k-points, spin-polarised): 95 s (bands at 29 k-points) and 3.1 min (bands at 260 k-points) on 16 vCPUs (Intel Xeon).", "Together these used 9.9 vCPU-hours."]}}